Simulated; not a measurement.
{"formula": "ScRh", "space_group": "Pm-3m", "property": "relaxed structure and ground state", "method": {"name": "HSEsol", "program": "dft", "in_general": "The crystal is relaxed with density functional theory in a plane-wave PAW code, using HSEsol, a hybrid of PBEsol with a quarter of exact exchange at short range, with spin. DFT starts from a learned potential's guess (PET-MAD or PET-OMat) where that lies near the starting structure, and from the starting structure too where the guess goes far. A few collinear magnetic orders are tried wherever a moment survives, and the relaxation keeps the starting symmetry unless such an order lowers it. All this is at 0 K, for perfectly ordered crystals, without zero-point energy, spin–orbit coupling, a Hubbard U or long-range dispersion forces. Here r²SCAN relaxes each crystal first and searches its magnetic orders. HSEsol then relaxes it again on a coarser k-mesh, and its energy is corrected to the usual mesh by the change that r²SCAN shows between the two. In HSE06, where we tested it, that leaves an error of about 2 meV per atom in an insulator, and up to 20 in a metal. Where both functionals give a crystal no moments and a gap of over 0.15 eV, and r²SCAN shows that the coarser mesh displaces its structure, that is corrected in the same way.", "caveats": ["HSEsol keeps HSE06's screening length, which HSE06's authors chose partly by its agreement with 13 solids' measured band gaps."]}, "notes": ["HSEsol began from r²SCAN's result, and ran on a coarser k-mesh. Its energy is corrected to the usual mesh by the change that r²SCAN shows between the two, which in a metal leaves it uncertain by 5 to 20 meV per atom."], "values": {"volume_Å3_per_atom": 16.04, "density_g_per_cm3": 7.66, "formation_energy_eV_per_atom": -1.248, "band_gap_eV": 0.0, "magnetic_order": "none"}, "structure": {"cell": {"a": 3.177}, "sites": [["Sc", "1a", 0, 0, 0], ["Rh", "1b", 0.5, 0.5, 0.5]], "relaxed_in": "HSEsol", "starting_structure": "a measured one from the Crystallography Open Database", "before_relaxation": {"space_group": "Pm-3m", "cell": {"a": 3.204}, "sites": [["Sc", "1a", 0, 0, 0], ["Rh", "1b", 0.5, 0.5, 0.5]]}}, "measured": ["Measured at an unlisted temperature: a = 3.204 Å (Dwight et al., Acta Crystallographica 18, 835, 1965; COD 2310892). The relaxed volume is 2.5% smaller."], "notes_on_the_results": {"notes": ["Relaxed ScRh: space group Pm-3m, 2 atoms in the primitive cell, 16.04 Å³ per atom, 7.66 g/cm³", "Neighbours: Sc has 8 Rh at 2.75 Å and 6 Sc at 3.18 Å. Rh has 8 Sc at 2.75 Å and 6 Rh at 3.18 Å.", "Formation energy: −1.248 eV per atom, from hcp Sc (space group P6_3/mmc, ferromagnetic in the lowest state that our search found in HSEsol, unlike the real metal) and fcc Rh (space group Fm-3m).", "Magnetism: no moments. No lower state with moments came from a search in r²SCAN, or from a start with high spins in HSEsol.", "r²SCAN had relaxed the crystal to 16.54 Å³ per atom.", "Band gap (HSEsol): none, so it is a metal."]}, "run_times": {"this_calculation": ["r²SCAN single point, 6 runs (2 atoms): from 4 s (1,458 k-points, spin-polarised, light settings) to 6 s (6,912 k-points) on 4 vCPUs (Intel Xeon), summing to 29 s.", "r²SCAN relaxation, 2 runs (2 atoms): 6 s (2,916 k-points, 5 steps) and 8 s (6,912 k-points, 4 steps) on 4 vCPUs (Intel Xeon).", "HSEsol single point, 3 runs (2 atoms, 1,372 k-points): from 45 s to 2.3 min (both of those: spin-polarised) on 16 vCPUs (AMD EPYC), summing to 4.3 min.", "HSEsol relaxation (2 atoms, 1,372 k-points, 5 steps): 2.2 min on 16 vCPUs (Intel Xeon).", "Together these used 1.8 vCPU-hours."]}}